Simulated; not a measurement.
{"formula": "TmAs", "space_group": "Fm-3m", "property": "relaxed structure and ground state", "method": {"name": "r²SCAN0", "program": "our DFT code", "in_general": "The crystal is relaxed with density functional theory in our DFT code, a plane-wave PAW code, using r²SCAN0, a hybrid of r²SCAN with a quarter of exact exchange, with spin. DFT starts from a learned potential's guess (PET-MAD or PET-OMat) where that lies near the starting structure, and from the starting structure too where the guess goes far. A few collinear magnetic orders are tried wherever a moment survives, and the relaxation keeps the starting symmetry unless such an order lowers it. All this is at 0 K, for perfectly ordered crystals, without zero-point energy, spin–orbit coupling, a Hubbard U or long-range dispersion forces. Here r²SCAN relaxes each crystal first and searches its magnetic orders. r²SCAN0 then relaxes it again on a coarser k-mesh, and its energy is corrected to the usual mesh by the change that r²SCAN shows between the two. In HSE06, where we tested it, that leaves an error of about 2 meV per atom in an insulator, and up to 20 in a metal. Where both functionals give a crystal no moments and a gap of over 0.15 eV, and r²SCAN shows that the coarser mesh displaces its structure, that is corrected in the same way.", "caveats": ["Holding 4f in the core can leave false steps in formation energy against La and Lu, which keep it in the valence. We haven't measured them in r²SCAN0. A frozen 4f shell overstates the lanthanides' contraction. In our r²SCAN tests against measured cells, insulators' volumes were typically 2% too large with Pr or Nd and 1 to 2% too small with Dy to Tm, against 0.5% too large with Y, La or Lu.", "Our PAW files hold the 4f electrons of Tm in the core, as those of a trivalent ion, so its 4f moments and levels are left out unless a method treats that shell by name."]}, "notes": ["Tm is calculated as trivalent, with its 4f electrons held in the core, so their moment and levels are left out. Its PAW file is pslibrary's, regenerated by Quantum ESPRESSO 7.5's atomic code with an added f projector that was set by agreement with VASP.", "Holding 4f in the core can leave false steps in formation energy against La and Lu, which keep it in the valence. We haven't measured them in r²SCAN0. A frozen 4f shell overstates the lanthanides' contraction. In our r²SCAN tests against measured cells, insulators' volumes were typically 2% too large with Pr or Nd and 1 to 2% too small with Dy to Tm, against 0.5% too large with Y, La or Lu.", "r²SCAN0 began from r²SCAN's result, and ran on a coarser k-mesh. Its energy is corrected to the usual mesh by the change that r²SCAN shows between the two, which in a metal leaves it uncertain by 5 to 20 meV per atom."], "structure": {"cell": {"a": 5.713}, "sites": [["Tm", "4a", 0, 0, 0], ["As", "4b", 0.5, 0.5, 0.5]], "relaxed_in": "r²SCAN0", "starting_structure": "a measured one from the Crystallography Open Database", "before_relaxation": {"space_group": "Fm-3m", "cell": {"a": 5.711}, "sites": [["Tm", "4a", 0, 0, 0], ["As", "4b", 0.5, 0.5, 0.5]]}}, "values": {"volume_Å3_per_atom": 23.31, "density_g_per_cm3": 8.69, "formation_energy_eV_per_atom": -1.879, "band_gap_eV": 0.0, "magnetic_order_without_4f_moments": "none"}, "measured": ["Measured at an unlisted temperature: a = 5.711 Å (Wyckoff, Crystal Structures, volume 1, 1963; COD 9008750). The relaxed volume is 0.1% larger."], "notes_on_the_results": {"notes": ["Relaxed TmAs: space group Fm-3m, 2 atoms in the primitive cell, 23.31 Å³ per atom, 8.69 g/cm³", "Neighbours: Tm has 6 As at 2.86 Å [TmAs₆ octahedron]. As has 6 Tm at 2.86 Å.", "Formation energy: −1.879 eV per atom, from hcp Tm (space group P6_3/mmc, with weak ferromagnetic 5d moments in r²SCAN0) and grey As (space group R-3m).", "Magnetism: no moments. Tm's 4f moment is left out, since its 4f electrons are held in the core. No lower state with moments came from a search in r²SCAN.", "r²SCAN had relaxed the crystal to 23.34 Å³ per atom.", "Band gap (r²SCAN0): none, so it is a metal."]}, "run_times": {"this_calculation": ["Our DFT code, r²SCAN single point, 6 runs (2 atoms): from 2 s (6×6×6 k-mesh, spin-polarised) to 6 s (11×11×11 k-mesh, spin-polarised, light settings) on 4 vCPUs, summing to 19 s.", "Our DFT code, r²SCAN relaxation, 2 runs (2 atoms, 4 steps): 5 s (2,000 k-points) and 17 s (17×17×17 k-mesh) on 4 vCPUs.", "Our DFT code, r²SCAN0 relaxation (2 atoms, 1,024 k-points, 4 steps): 3.3 min on 16 vCPUs (Intel Xeon).", "Together these used 56 vCPU-minutes."]}}